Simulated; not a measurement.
{"formula": "Na2CdGe2S6", "space_group": "Cc", "property": "the gap's shift by zero-point motion and by warming, and its slope", "method": {"name": "the gap with temperature, starting from the crystal as relaxed in r²SCAN", "program": "VASP 6.6.1; our DFT code; the learned potential PET-OMAD; the learned potential PET-MAD", "settings": {"functional": "r2SCAN"}, "run_in": "r²SCAN", "by_quantity": ["band gap: r²SCAN's gap plus its shift to 300 K, by r²SCAN's harmonic phonons, and in part a learned potential's expansion of a structure that it relaxed and DFT didn't", "slope of the gap with temperature, zero-point shift of the gap: r²SCAN's harmonic phonons, and in part a learned potential's expansion of a structure that it relaxed and DFT didn't"], "in_general": "Second-order perturbation theory (Allen, Heine and Cardona, non-adiabatic) shifts the ground state's band edges by PBEsol's or r²SCAN's harmonic phonons, corrected for long polar waves. Thermal expansion comes from a learned potential, which relaxes the crystal itself, and its effect from the ground state's method. Anharmonicity, spin–orbit coupling and excitons are omitted. PBE's zero-point shifts mostly lie within 25% of measured ones (Miglio and others, 2020), and slopes are usually too gentle. A run that names no functional takes r²SCAN where the tool allows that for the crystal, and otherwise PBEsol. In our tests on 15 crystals, r²SCAN's zero-point shifts were 40% over measured ones at the median. PBEsol's shifts are ABINIT's or Quantum ESPRESSO 7.5's, with our own pseudopotentials. r²SCAN's are VASP's, from displaced supercells. Our scripts join the sums and work out α, the expansion, supercells' force constants and, outside ABINIT, the longest waves."}, "caution": "Some of these results are doubtful; see the notes after them.", "structure": {"cell": {"a": 7.338, "b": 12.692, "c": 11.657, "beta": 98.74}, "sites": [["Na", "4a", 0, 0.0091, 0], ["Na", "4a", 0.109, 0.3001, 0.6366], ["Cd", "4a", 0.1693, 0.2503, 0.2895], ["Ge", "4a", 0.0419, 0.6385, 0.512], ["Ge", "4a", 0.3565, 0.0234, 0.7637], ["S", "4a", 0.0962, 0.0553, 0.2746], ["S", "4a", 0.1125, 0.4327, 0.8468], ["S", "4a", 0.304, 0.3417, 0.1265], ["S", "4a", 0.3497, 0.1864, 0.8159], ["S", "4a", 0.3707, 0.2804, 0.485], ["S", "4a", 0.3908, -0.0012, 0.575]], "relaxed_in": "r²SCAN", "starting_structure": "a measured one from the Crystallography Open Database"}, "values": {"zero-point_shift_of_the_gap_with_r²SCAN's_phonons_in_meV": -248, "shift_of_the_gap_at_300_K_from_the_static_crystal's_with_r²SCAN's_phonons_in_meV": -522, "change_of_the_gap_with_temperature_near_300_K_with_r²SCAN's_phonons_in_meV/K": -1.339, "change_of_the_gap_with_temperature_near_300_K_at_a_fixed_lattice_with_r²SCAN's_phonons_in_meV/K": -1.231, "zero-point_shift_of_the_gap_at_a_fixed_lattice_with_r²SCAN's_phonons_in_meV": -240, "shift_of_the_gap_at_300_K_at_a_fixed_lattice_with_r²SCAN's_phonons_in_meV": -498, "band_gap_at_300_K_with_r²SCAN's_phonons_in_eV": 2.28, "Fröhlich_coupling_α_of_the_more_strongly_coupled_carrier_with_r²SCAN's_phonons": 2.7}, "notes_on_the_results": {"notes": ["The gap with temperature, by the non-adiabatic theory of Allen, Heine and Cardona in VASP, with r²SCAN's electrons and harmonic phonons in the ground state's own cell. Between the ground state's band edges this calculation has a gap of 2.81 eV.", "At a fixed lattice, zero-point motion moves the valence edge (at Γ) by +105 meV and the conduction edge (at Γ) by −135, and so the gap by −240. At 300 K these are +215, −283 and −498 meV.", "For comparison, the long-range field of polar phonons alone would bind a hole by 81 meV (α = 2.7, with ⟨√m⟩² = 1.4 electron masses), and an electron by 42 meV (α = 1.4, with ⟨√m⟩² = 0.36 electron masses). That is Fröhlich's αħω, with ε∞ = 4.4, ε₀ = 8.3 and a mean polar phonon of 30 meV. The Born charges and ε∞ are by perturbation theory in our DFT code, with r²SCAN.", "The phonons' mean energy is 25 meV. The atoms' root mean square displacements along one axis at 0 and 300 K are, in pm: Na 8.5 and 20.3; S 5.9 and 14.0; Ge 4.4 and 11.7; Cd 4.8 and 14.5.", "The thermal expansion is by the quasi-harmonic approximation to first order, in the learned potential PET-OMAD, on a structure that the potential relaxed and DFT didn't. Put on the ground state's own cell, it changes the volume by +0.70% at 0 K and +1.80% at 300 K, by which temperature it has changed a by +0.41%, b by +0.96% and c by +0.75%. In r²SCAN that moves the gap by −8 and −24 meV, with a slope of −0.108 meV/K near 300 K. A second learned potential, PET-MAD, gives its own expansion, likewise of a structure that it relaxed, by which the gap in r²SCAN moves by −9 and −22 meV, with a slope of −0.071 meV/K. Such potentials' expansions are typically 10 to 20% off measurement, and they often err on which axis expands more.", "In all, the gap lies −248 meV from the static crystal's at 0 K, and −522 meV at 300 K. Near 300 K it changes by −1.339 meV/K: −1.231 by vibrations and −0.108 by expansion. With r²SCAN's static gap of 2.80 eV, that leaves 2.28 eV at 300 K.", "The phonons were calculated in one supercell, of 88 atoms and with one wave vector for its electrons, and interpolated to a mesh of 10×10×8, with a correction for longer polar waves. Halving that mesh moves the shifts at 0 and 300 K by 26 and 5 meV, and the slope by 0.08 meV/K. The sum's broadening, of 20 meV, makes the polar phonons' part of the slope a tenth or two too steep. The interpolation has the atoms' dipoles but not their quadrupoles, which overstates the piezoelectric coupling to sound, and can steepen the gap's fall by a few hundredths of a meV/K. Na moves so far that anharmonicity, which is left out, probably matters at 300 K."], "on_the_method": {"caveats": ["The interpolation has the atoms' dipoles but not their quadrupoles, which overstates the piezoelectric coupling to sound, and can steepen the gap's fall by a few hundredths of a meV/K. Na moves so far that anharmonicity, which is left out, probably matters at 300 K.", "A second learned potential, PET-MAD, gives its own expansion, likewise of a structure that it relaxed, by which the gap in r²SCAN moves by −9 and −22 meV, with a slope of −0.071 meV/K. Such potentials' expansions are typically 10 to 20% off measurement, and they often err on which axis expands more."]}}, "run_times": {"this_calculation": ["Our DFT code, r²SCAN single point (22 atoms, 30 k-points): 17 s on 4 vCPUs (AMD EPYC).", "Our DFT code, r²SCAN single point, 7 runs (22 atoms, 75 k-points): 13 to 32 s each on 16 vCPUs, summing to 2.6 min.", "Our DFT code, r²SCAN DFPT permittivity and Born charges with their ground state (22 atoms, 30 k-points, further k-points of its own for the field's response): 17 s on 16 vCPUs (AMD EPYC).", "The learned potential PET-OMAD, relaxation, and quasi-harmonic phonons in supercells (22-atom unit cell): 2.7 min on 16 vCPUs (AMD EPYC).", "Our DFT code, r²SCAN single point with band energies, 7 runs (22 atoms, 18 k-points): from 12 s (bands at 42 k-points) to 52 s (bands at 50 k-points) on 16 vCPUs, summing to 2.9 min.", "The learned potential PET-MAD, relaxation, and quasi-harmonic phonons in supercells (22-atom unit cell): 3.2 min on 16 vCPUs (AMD EPYC)."]}}